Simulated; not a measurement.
{"formula": "InGaSe3", "space_group": "Cmc2_1", "property": "band gap", "method": {"name": "HSE06, without phonons or spin–orbit coupling, but for the values that name the coupling", "program": "dft", "known_error": "In our tests on 150 semiconductors to which it gave 1 to 4 eV, HSE06 missed the measured gap by 0.3 eV on average, and was up to about 1 eV too narrow in ionic ones."}, "notes": ["HSE06's band edges were sought on its k-mesh, at points where the ground state's bands lie at or near their edges, and where its own levels pointed to a narrower gap. So a place that symmetry doesn't fix is usually taken from those bands, and is only rough.", "In our tests on 16 gaps under 4 eV, HSE06 with the coupling was 0.2 eV narrower than measured on average, and it can be 1 eV narrower in an ionic crystal.", "Coordinates of k are in the reciprocal axes of the conventional cell."], "structure": {"cell": {"a": 3.928, "b": 20.227, "c": 6.449}, "sites": [["In", "4a", 0, 0.1654, 0], ["Ga", "4a", 0, 0.383, 0.0587], ["Se", "4a", 0, 0.0632, 0.7089], ["Se", "4a", 0, 0.2778, 0.2459], ["Se", "4a", 0, 0.3993, 0.6953]], "relaxed_in": "r²SCAN+rVV10", "starting_structure": "a calculated one from the Alexandria database"}, "values": {"band_gap_eV": 1.77, "gap_type": "indirect", "valence_top_at": "near k = (0.15, 0.47, 0)", "conduction_bottom_at": "Γ", "least_direct_gap_eV": 1.93, "least_direct_gap_at": "Γ", "band_gap_with_spin_orbit_eV": 1.72}, "ground_state": {"method": "r²SCAN+rVV10", "program": "dft", "energy_above_hull_meV_per_atom": 0, "band_gap_eV": 1.39, "magnetic_order": "none"}, "notes_on_the_results": {"notes": ["At their nearest, the two edges' k-points lie 0.28 Å⁻¹ apart.", "The gap with spin–orbit coupling is HSE06's, less the 0.05 eV that the coupling takes from the gap in r²SCAN on this structure."]}, "run_times": {"this_property": ["HSE06 single point with band energies (10 atoms, 100 k-points, bands at 4 k-points): 7.6 min on 16 vCPUs (Intel Xeon).", "r²SCAN single point, 2 runs (10 atoms): 6 s (36 k-points) and 18 s (144 k-points) on 4 vCPUs (AMD EPYC).", "r²SCAN single point with band energies, 2 runs (10 atoms, 36 k-points): 10 s (bands at 14 k-points) and 26 s (bands at 63 k-points) on 4 vCPUs (AMD EPYC).", "r²SCAN+SOC single point with band energies (10 atoms, 36 k-points, with a search for the band edges): 3.5 min on 16 vCPUs (AMD EPYC).", "Together these used 3.0 vCPU-hours.", "Of these, the runs added for a study of the band edges with spin–orbit coupling used 60 vCPU-minutes."]}}